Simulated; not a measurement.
{"formula": "Ba2CaNpO6", "space_group": "P2_1/c", "property": "magnetic ground state among collinear orders", "method": {"name": "r²SCAN", "program": "dft", "known_error": "On compounds of Ce, Yb and the actinides in our tests, it told rightly whether a magnet has a net moment or is an antiferromagnet in 29 of 41, and gave moments to 30 of 43 that have no magnetic order."}, "notes": ["The moments are spins alone, and a site's is that within a sphere whose radius is about 0.4 of its atom's shortest bond.", "A label such as O1 counts that element's sites, in the structure's order.", "The values with spin–orbit coupling rest on a further run, with no atom moved and the spins started along c. All the others leave it out. A small change in an actinide's spin doesn't show that the coupling matters little.", "A partly filled 5f shell has several states in r²SCAN, and a calculation can end in one that is up to 0.1 eV per atom above the lowest, with another gap and another ranking of the magnetic orders.", "The moments on neptunium are the spins alone, without the orbital moment, which opposes the spin and is usually as large or larger. The real moments on neptunium, and their order, may be quite different, or they may vanish.", "r²SCAN puts the filled 5f levels of neptunium too high and the empty ones too low, so the real gap may be much wider than r²SCAN's, as it was by 1.5 to 2 eV in our tests of three dioxides.", "With spin–orbit coupling a gap in r²SCAN is usually too narrow, so it needn't be nearer the real one than the gap without."], "caution": "Some of these results are doubtful; see the notes after them.", "values": {"magnetic_order": "ferromagnetic", "kind_of_order_is_decided_in_this_method": false, "net_moment_μB_per_formula_unit": 1.0, "magnetisation_T": 0.072, "site_moments_μB": {"Np": 1.01, "O1": -0.04, "O2": -0.04, "O3": -0.04}, "with_spin_orbit": {"sizes_of_spin_moments_μB": {"Np": 0.94}, "net_spin_moment_μB_per_formula_unit": 0.95}, "without_it_on_the_same_k_points": {"sizes_of_spin_moments_μB": {"Np": 1.01}, "net_spin_moment_μB_per_formula_unit": 1.0}, "list_of_orders": [{"order": "spins opposed in 2/5 of the Np–Np pairs at 6.11 Å and all at 6.15 Å", "energy_meV_per_magnetic_atom": -0.3}, {"order": "spins opposed in 3/5 of the Np–Np pairs at 6.11 Å and none at 6.15 Å", "energy_meV_per_magnetic_atom": -0.2}, {"order": "spins opposed in 2/5 of the Np–Np pairs at 6.11 Å and none at 6.15 Å", "energy_meV_per_magnetic_atom": -0.1}, {"order": "spins opposed in 3/5 of the Np–Np pairs at 6.11 Å and all at 6.15 Å", "energy_meV_per_magnetic_atom": -0.1}, {"order": "parallel spins", "energy_meV_per_magnetic_atom": 0}]}, "structure": {"cell": {"a": 6.147, "b": 6.102, "c": 10.575, "beta": 125.37}, "sites": [["Ba", "4e", 0.2545, 0.0153, 0.7499], ["Ca", "2a", 0, 0, 0], ["Np", "2d", 0.5, 0, 0.5], ["O", "4e", 0.1985, 0.0098, 0.2654], ["O", "4e", 0.2806, 0.7164, 0.0346], ["O", "4e", 0.3225, 0.2432, 0.0368]], "relaxed_in": "r²SCAN", "starting_structure": "a calculated one from the Alexandria database"}, "ground_state": {"method": "r²SCAN", "program": "dft", "energy_above_hull_meV_per_atom": 0}, "notes_on_the_results": {"notes": ["By their coarse meshes of k-points, the list's energies can be several meV off.", "The lowest orders that were compared lie within 1 meV per magnetic atom of each other, so in this method the crystal would order only below about 10 K, if at all, unless other pairs of spins couple more strongly.", "The magnetic order is undecided, since the lowest states are too close to rank with confidence. One of them has opposed spins and no net moment, and the values are for another.", "No state is clearly lower than this one, of those found from nine collinear starts. The list's distances and energies, per Np, are from rougher runs with fewer k-points, on the structure relaxed from parallel spins. With the full k-points, and relaxed only where that promised a gain, the best other state lies 0.3 meV per Np lower. That is so slight that parallel spins are shown by convention. The list leaves out further states, from +0.1 up."]}}